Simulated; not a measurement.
{"formula": "Sr2CuAgN", "space_group": "P4/mmm", "property": "plasma frequency and Fermi velocity", "method": {"name": "r²SCAN", "program": "The DFT code and BoltzTraP2 26.3.1", "known_error": "In our tests on 28 metals, its plasma frequencies missed the measured ones by 13% in the median and were mostly too high, most of all in the magnets Fe and FeSn, at 1.7 and 2.6 times the measured."}, "notes": ["BoltzTraP2 interpolated the bands from 184 irreducible k-points. The sums over the Fermi surface are at 300 K, without spin–orbit coupling. The plasma frequency is Drude's, unscreened. All electrons are taken to have one mean free path λ, which isn't calculated. Correlations that make electrons heavier are left out."], "structure": {"cell": {"a": 5.384, "c": 3.751}, "sites": [["Sr", "2e", 0, 0.5, 0.5], ["Cu", "1a", 0, 0, 0], ["Ag", "1c", 0.5, 0.5, 0], ["N", "1b", 0, 0, 0.5]], "relaxed_in": "r²SCAN", "starting_structure": "a calculated one from the Alexandria database"}, "values": {"plasma_frequency_eV": 4.04, "rms_fermi_velocity_1e5_m_per_s": 6.01, "resistivity_times_mean_free_path_1e-16_ohm_m2": 18.4, "lowest_plasma_frequency_eV": 3.32, "highest_plasma_frequency_eV": 5.19, "resistivity_times_mean_free_path_along_best_axis_1e-16_ohm_m2": 11.2, "resistivity_times_mean_free_path_along_worst_axis_1e-16_ohm_m2": 27.2}, "ground_state": {"method": "r²SCAN", "program": "dft", "energy_above_hull_meV_per_atom": 104, "magnetic_order": "none"}, "notes_on_the_results": {"notes": ["The plasma frequency is 3.32 eV in the ab plane and 5.19 along c, with a root mean square of 4.04. On their own k-mesh, these sums have 0.38 states per eV and atom at the Fermi level.", "The resistivity times λ is 27.2 × 10⁻¹⁶ Ω m² in the ab plane and 11.2 along c, with a harmonic mean of 18.4."]}, "run_times": {"this_property": ["r²SCAN single point with band energies, 3 runs (5 atoms, 400 k-points): from 8 s (bands at 80 k-points) to 16 s (bands at 320 k-points) on 4 vCPUs (AMD EPYC), summing to 39 s.", "BoltzTraP2, band interpolation and Boltzmann transport, 2 runs (5 atoms, 4 bands): 6 s (80 irreducible k-points) and 6 s (184 irreducible k-points) on 4 vCPUs (AMD EPYC).", "Together these used 3.4 vCPU-minutes."]}}